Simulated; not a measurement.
{"formula": "NaZr2VF11", "space_group": "C2/m", "property": "phonon spectrum", "method": {"name": "harmonic phonons by finite displacements in r²SCAN+U", "program": "Our DFT code for the forces and phonopy 4.13 for the interpolation, with our own scripts for the force constants and sums", "known_error": "In our tests of r²SCAN, 11 of 136 crystals with a measured structure had an imaginary mode, and in 7 crystals whose lowest mode was at 20i to 73i cm⁻¹, VASP's lay within 9 cm⁻¹ of it."}, "notes": ["The force constants are from frozen waves at 6 distinct wavevectors, on a superlattice that is at least 11 Å across.", "The LO–TO splitting is from Born charges and ε∞ found by perturbation theory in our DFT code with PBEsol+U, on the crystal as relaxed in PBEsol+U, with a U of 2.4 eV on V, so the longitudinal modes and the highest frequency are less sure than the rest.", "The optical frequencies at Γ are without the shift of the longitudinal modes.", "The zone's boundary is listed only where a wave doubles the cell.", "The dispersion's lines are in the reciprocal axes of the conventional cell, and run from Γ up to the wave that doubles the primitive cell. A point with * is interpolated, which is least sure for the lowest branches, and can make a real mode imaginary. At ζ = 0 the longitudinal modes have their shift for that direction.", "A negative frequency is an imaginary one.", "Wavevectors q are in the reciprocal axes of the conventional cell.", "The remaining notes are on the crystal's structure and ground state.", "In our tests on five chlorides and bromides, the gap in r²SCAN with a U was up to 1.5 eV too narrow. We have tested no fluoride, whose gap may be several eV too narrow.", "r²SCAN+U can choose the wrong magnetic order, or give one to a crystal that really has none."], "caution": "Some of these results are doubtful; see the notes after them.", "values": {"has_imaginary_modes": true, "most_imaginary_frequency_cm-1": -59, "most_imaginary_at": "q = (1/2, 1/2, 1/2)", "highest_frequency_cm-1": 664, "optical_frequencies_at_gamma_cm-1": [-51, 24, 49, 87, 87, 102, 116, 122, 129, 135, 147, 158, 170, 182, 205, 210, 215, 220, 230, 235, 237, 251, 251, 265, 304, 306, 327, 329, 348, 389, 401, 403, 454, 470, 470, 484, 511, 517, 550, 579, 600, 624], "highest_longitudinal_frequency_at_gamma_cm-1": 664, "frequencies_at_zone_boundary_cm-1": {"q = (1/2, 1/2, 1/2)": [-59, 49, 67, 74, 81, 87, 94, 96, 112, 115, 133, 140, 145, 149, 167, 180, 192, 205, 207, 212, 214, 214, 222, 235, 249, 273, 274, 292, 300, 314, 320, 332, 397, 411, 420, 443, 476, 496, 499, 520, 549, 566, 588, 614, 627], "q = (1/2, 1/2, 0)": [-53, 29, 73, 73, 79, 81, 92, 111, 118, 120, 122, 134, 138, 139, 152, 170, 189, 198, 198, 204, 213, 220, 227, 232, 238, 261, 269, 282, 308, 335, 348, 351, 390, 402, 410, 466, 481, 483, 493, 522, 539, 543, 609, 610, 632], "q = (1, 0, 0)": [-49, 33, 48, 49, 69, 94, 99, 106, 107, 126, 129, 134, 135, 146, 152, 162, 180, 190, 197, 204, 205, 211, 232, 235, 249, 252, 265, 318, 325, 332, 344, 350, 389, 404, 410, 456, 470, 470, 511, 516, 532, 570, 572, 612, 625], "q = (1, 0, 1/2)": [-34, 49, 50, 88, 94, 96, 104, 115, 122, 131, 134, 137, 138, 141, 160, 162, 162, 173, 192, 200, 211, 218, 219, 219, 265, 290, 292, 310, 316, 319, 330, 335, 397, 400, 420, 451, 460, 467, 511, 518, 543, 558, 587, 607, 641], "q = (0, 0, 1/2)": [-26, 37, 41, 58, 60, 70, 81, 87, 98, 117, 124, 135, 136, 152, 167, 180, 186, 198, 213, 213, 226, 228, 233, 233, 259, 269, 286, 292, 310, 310, 322, 343, 393, 400, 451, 459, 467, 470, 501, 510, 516, 588, 592, 614, 636]}, "dispersion_cm-1": {"(ζ, 0, 0)": {"ζ = 0": [-50, 0, 0, 0, 24, 49, 87, 87, 102, 116, 122, 129, 135, 147, 158, 170, 182, 205, 210, 215, 224, 235, 237, 246, 251, 255, 265, 306, 306, 327, 329, 348, 389, 401, 403, 454, 470, 470, 484, 517, 524, 579, 600, 617, 664], "ζ = 1/2*": [-48, 32, 35, 39, 72, 74, 87, 104, 112, 115, 121, 131, 133, 134, 152, 159, 179, 184, 208, 213, 221, 225, 233, 240, 251, 265, 280, 310, 313, 322, 336, 349, 389, 405, 405, 455, 469, 470, 494, 514, 541, 556, 596, 617, 644], "ζ = 1": [-49, 33, 48, 49, 69, 94, 99, 106, 107, 126, 129, 134, 135, 146, 152, 162, 180, 190, 197, 204, 205, 211, 232, 235, 249, 252, 265, 318, 325, 332, 344, 350, 389, 404, 410, 456, 470, 470, 511, 516, 532, 570, 572, 612, 625]}, "(0, ζ, 0)": {"ζ = 0": [-51, 0, 0, 0, 24, 49, 87, 87, 104, 116, 123, 129, 135, 147, 170, 182, 183, 205, 211, 215, 220, 230, 236, 237, 251, 251, 265, 304, 309, 327, 329, 352, 389, 403, 404, 470, 470, 484, 511, 517, 550, 579, 585, 600, 624], "ζ = 1/2*": [-55, 41, 55, 74, 80, 84, 102, 103, 116, 116, 119, 134, 136, 149, 161, 170, 192, 204, 210, 213, 214, 218, 223, 226, 236, 240, 248, 282, 327, 341, 342, 352, 391, 402, 408, 466, 477, 480, 509, 521, 556, 558, 580, 609, 622], "ζ = 1": [-49, 33, 48, 49, 69, 94, 99, 106, 107, 126, 129, 134, 135, 146, 152, 162, 180, 190, 197, 204, 205, 211, 232, 235, 249, 252, 265, 318, 325, 332, 344, 350, 389, 404, 410, 456, 470, 470, 511, 516, 532, 570, 572, 612, 625]}, "(0, 0, ζ)": {"ζ = 0": [-40, 0, 0, 0, 24, 58, 87, 87, 102, 117, 122, 129, 135, 158, 166, 170, 182, 210, 213, 215, 220, 235, 237, 241, 251, 253, 265, 304, 306, 329, 347, 348, 389, 401, 444, 454, 470, 484, 493, 511, 517, 579, 600, 612, 633], "ζ = 1/4*": [-34, 30, 35, 36, 59, 77, 80, 81, 100, 106, 112, 138, 140, 155, 166, 173, 186, 207, 208, 212, 223, 227, 237, 238, 259, 267, 272, 300, 308, 317, 335, 345, 395, 398, 447, 456, 469, 475, 498, 510, 516, 582, 597, 613, 635], "ζ = 1/2": [-26, 37, 41, 58, 60, 70, 81, 87, 98, 117, 124, 135, 136, 152, 167, 180, 186, 198, 213, 213, 226, 228, 233, 233, 259, 269, 286, 292, 310, 310, 322, 343, 393, 400, 451, 459, 467, 470, 501, 510, 516, 588, 592, 614, 636]}}, "density_of_states": {"bin_width_cm-1": 40, "percent_of_modes": [1, 7, 11, 11, 7, 13, 6, 6, 6, 2, 4, 6, 5, 3, 3, 5, 0], "percent_imaginary": 2.2}, "mean_frequency_cm-1": null, "zero_point_energy_meV_per_atom": null, "vibrational_entropy_J_per_K_mol_atoms": null, "isochoric_heat_capacity_J_per_K_mol_atoms": null}, "structure": {"cell": {"a": 9.19, "b": 6.764, "c": 7.808, "beta": 116.34}, "sites": [["Na", "2a", 0, 0, 0], ["Zr", "4i", 0.4966, 0, 0.7662], ["V", "2c", 0, 0, 0.5], ["F", "2d", 0, 0.5, 0.5], ["F", "4g", 0, 0.329, 0], ["F", "4i", 0.2511, 0, 0.6479], ["F", "4i", 0.2658, 0, 0.1068], ["F", "8j", 0.0125, 0.2064, 0.3077]], "relaxed_in": "r²SCAN+U (U = 1 eV on V)", "starting_structure": "a calculated one from the Materials Project"}, "ground_state": {"method": "r²SCAN+U", "program": "our DFT code", "energy_above_hull_meV_per_atom": 0, "magnetic_order": "antiferromagnetic"}, "notes_on_the_results": {"notes": ["There are imaginary modes at 6 of the 6 wavevectors that were calculated. The lowest calculated mode is 59i cm⁻¹ at q = (1/2, 1/2, 1/2). It has 90% of its kinetic energy on Na, and moves the atoms mostly along c. Na moves furthest. So the crystal would distort at 0 K, unless zero-point motion prevents it. Heat can make such a structure stable, which harmonic phonons can't show.", "The sums over the modes don't count as values, since they need every mode to be real. With every imaginary mode, which is 2.2% of all, taken as a real one of the same size, the sums over the zone give a mean frequency of 274 cm⁻¹, a zero-point energy of 51.0 meV per atom, and at 298 K an entropy of 26.0 and a heat capacity of 20.9 J/(K·mol of atoms). The lowest gap in the spectrum runs from 352 to 389 cm⁻¹.", "The forces are those of its calculated antiferromagnetic order at 0 K."]}, "run_times": {"this_property": ["Our DFT code, r²SCAN+U single point, 128 runs (spin-polarised): from 23 s (30 atoms, 64 k-points) to 2.8 min (60 atoms, 32 k-points) on 16 vCPUs, summing to 2.8 h.", "Our DFT code, PBEsol+U single point (30 atoms, 30 k-points, spin-polarised): 31 s on 4 vCPUs (AMD EPYC).", "Our DFT code, PBEsol+U single point (30 atoms, 100 k-points, spin-polarised): 26 s on 16 vCPUs (AMD EPYC).", "Our DFT code, PBEsol+U relaxation (30 atoms, 30 k-points, spin-polarised, 5 steps): 23 s on 16 vCPUs (AMD EPYC).", "Our DFT code, PBEsol+U single point with band energies, 2 runs (30 atoms, 100 k-points, spin-polarised): 41 s (bands at 64 k-points) and 53 s (bands at 61 k-points) on 16 vCPUs (AMD EPYC).", "Our DFT code, PBEsol+U DFPT permittivity and Born charges with their ground state (30 atoms, 36 k-points, further k-points of its own for the field's response, spin-polarised): 80 s on 16 vCPUs (AMD EPYC).", "phonopy, phonon spectrum and thermal properties from given force constants (15 atoms): 5 s on 4 vCPUs (AMD EPYC).", "phonopy, phonon density of states from given force constants (15 atoms): 3 s on 4 vCPUs (AMD EPYC).", "phonopy, phonon dispersion from given force constants (15 atoms): 1 s on 4 vCPUs (AMD EPYC).", "Together these used 46 vCPU-hours."]}}